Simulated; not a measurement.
{"formula": "Mg3ZnS4", "space_group": "P-43m", "property": "refractive index and optical absorption", "method": {"name": "r²SCAN by independent particles, moved to HSE06's gap, without excitons, local fields, phonons or spin–orbit coupling", "program": "dft", "known_error": "In our tests on 54 crystals with direct gaps over 1.2 eV, it missed the refractive index measured below the gap by 3% on average, while Abbe numbers were about a quarter too high, and absorption near the edge was often only half the measured."}, "notes": ["The remaining notes are on the crystal's structure and ground state.", "The gap in r²SCAN is typically 20 to 30% too narrow, by our tests."], "structure": {"cell": {"a": 5.594}, "sites": [["Mg", "3c", 0, 0.5, 0.5], ["Zn", "1a", 0, 0, 0], ["S", "4e", 0.2435, 0.2435, 0.2435]], "relaxed_in": "r²SCAN", "starting_structure": "a calculated one from the Alexandria database"}, "values": {"refractive_index_at_long_wavelengths": 2.04, "electronic_permittivity": 4.16, "refractive_index_at_589_nm": 2.1, "abbe_number": 23, "onset_of_direct_absorption_at_1_per_μm_eV": 4.12, "onset_above_band_gap_eV": 0.02, "onset_of_direct_absorption_at_10_per_μm_eV": 5.06, "direct_absorption_at_589_nm_per_μm": 0, "efficiency_of_an_ideal_solar_cell_0.5_μm_thick_by_direct_absorption_percent": 0.0}, "ground_state": {"method": "r²SCAN", "program": "dft", "energy_above_hull_meV_per_atom": 35, "magnetic_order": "none"}, "notes_on_the_results": {"notes": ["Every transition is moved up by 0.52 eV, which makes the least direct gap 4.10 eV, as in HSE06. That is also its band gap.", "The transition across r²SCAN's least direct gap, at Γ, is allowed: its Kane energy 2|p|²/m is 9.91 eV, as a mean over polarisations. That is summed over the 3 transitions within about 0.03 eV of the lowest.", "Up to 11 eV, the mean ε₂, smoothed, has peaks of 8.5 at 7.5 eV and 8.8 at 9.1 eV.", "The onsets share the error of HSE06's gap. In our tests on crystals other than halides to which it gave 4 to 6 eV, HSE06 missed 14 measured band gaps by 0.4 eV on average, nearly always too narrow, and 28 edges of absorption by as much, either way."]}, "run_times": {"this_property": ["HSE06 single point (8 atoms, 32 k-points): 6 s on 16 vCPUs (AMD EPYC).", "r²SCAN single point with independent-particle optics, 2 runs (8 atoms, 5×5×5 k-mesh): 6 s (1 k-point for the optics, 18 empty bands) and 35 s (34 empty bands) on 4 vCPUs (AMD EPYC).", "Together these used 4.3 vCPU-minutes."]}}